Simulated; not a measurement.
{"formula": "SrGe2O5", "space_group": "C2/c", "property": "refractive index and optical absorption", "method": {"name": "r²SCAN by independent particles, moved to HSE06's gap, without excitons, local fields, phonons or spin–orbit coupling", "program": "dft", "known_error": "In our tests on 54 crystals with direct gaps over 1.2 eV, it missed the refractive index measured below the gap by 3% on average, while Abbe numbers were about a quarter too high, and absorption near the edge was often only half the measured."}, "notes": ["The remaining notes are on the crystal's structure and ground state.", "The gap in r²SCAN is typically 20 to 30% too narrow, by our tests."], "values": {"refractive_index_at_long_wavelengths": 1.83, "electronic_permittivity": 3.36, "refractive_index_at_589_nm": 1.86, "refractive_index_at_589_nm_by_polarisation": {"at 11° from a": 1.83, "along b": 1.87, "at 34° from c": 1.87}, "birefringence_at_long_wavelengths": 0.035, "birefringence_at_589_nm": 0.037, "abbe_number": 47, "onset_of_direct_absorption_at_1_per_μm_eV": 4.79, "onset_above_band_gap_eV": 0.44, "onset_of_direct_absorption_at_10_per_μm_eV": 5.62, "direct_absorption_at_589_nm_per_μm": 0, "efficiency_of_an_ideal_solar_cell_0.5_μm_thick_by_direct_absorption_percent": 0.0}, "structure": {"cell": {"a": 6.701, "b": 8.995, "c": 6.922, "beta": 112.65}, "sites": [["Sr", "4e", 0, 0.3352, 0.25], ["Ge", "4a", 0, 0, 0], ["Ge", "4e", 0, 0.6918, 0.25], ["O", "4e", 0, 0.063, 0.25], ["O", "8f", 0.1008, 0.1963, 0.6], ["O", "8f", 0.1956, 0.4279, 0.9249]], "relaxed_in": "r²SCAN", "starting_structure": "a guess, made by putting other elements into another crystal's structure, and relaxing or resizing it with learned potentials"}, "ground_state": {"method": "r²SCAN", "program": "dft", "energy_above_hull_meV_per_atom": 11, "magnetic_order": "none"}, "notes_on_the_results": {"notes": ["Every transition is moved up by 1.14 eV, which makes the least direct gap 4.40 eV, as in HSE06. The band gap in HSE06 is 4.35 eV, and without phonons nothing is absorbed between the two.", "The transition across r²SCAN's least direct gap, at Γ, is forbidden or nearly so: its Kane energy 2|p|²/m is under 0.01 eV. The first transition at that point whose mean Kane energy is 1 eV or more lies 0.35 eV higher.", "Direct absorption that is under 1 per μm, but can still matter in a thick piece, begins at the least direct gap of 4.40 eV.", "Some polarisation reaches 1 per μm at 4.75 eV, and at 5.11 eV all of them do, a spread of 0.36 eV.", "The onsets share the error of HSE06's gap. In our tests on crystals other than halides to which it gave 4 to 6 eV, HSE06 missed 14 measured band gaps by 0.4 eV on average, nearly always too narrow, and 28 edges of absorption by as much, either way."]}, "run_times": {"this_property": ["HSE06 single point with band energies (16 atoms, 30 k-points, bands at 1 k-point): 52 s on 16 vCPUs (Intel Xeon).", "r²SCAN single point with independent-particle optics, 2 runs (16 atoms, 100 k-points): 27 s (1 k-point for the optics, 35 empty bands) and 7.6 min (54 empty bands) on 4 vCPUs (AMD EPYC).", "Together these used 46 vCPU-minutes."]}}